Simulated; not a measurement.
{"reaction": "RhCp(vtms)(CO) → RhCp(CO) + SiMe3(vinyl)", "what": "Loss of vtms from carbonyl(cyclopentadienyl)(vinyltrimethylsilane)rhodium as a neutral molecule, in the gas", "ligands": {"Cp": "cyclopentadienyl", "vtms": "vinyltrimethylsilane", "CO": "carbonyl"}, "about": "Each species is calculated as one uncharged molecule in vacuum, in its lowest form found, whatever its form in a real solid, liquid or vapour. Molecules are chosen to fill series, and some have never been made.", "series": ["Loss of vtms from MCp(vtms)(CO) as a neutral molecule, in the gas", "Loss of L from RhCp(CO)L as a neutral molecule, in the gas"], "method": {"program": "The DFT code, in Gaussian basis sets, with all electrons and scalar relativity (X2C).", "structures": "Shapes, conformers and spins were searched with the learned potential OrbMol-v2. The lowest few of each spin were then relaxed in PBE0-D3(BJ), which also gave the harmonic vibrations. That used x2c-TZVPPall on C and H, and the energies' basis on other atoms.", "energies": "Single points on those structures, each with a search for lower electronic states, in x2c-TZVPPall (quadruple zeta from K on) with added diffuse functions, and with no counterpoise correction. Open shells are unrestricted, and so is a singlet where that lowers it. Each species has the spin that is lowest in ωB97M-V, which is the main method. ωB97M(2) is a double hybrid. Its second-order term can fail badly for a partly filled d shell, above all in the first row.", "CCSD(T)": "On restricted Hartree–Fock orbitals, in x2c-TZVPPall, plus MP2's change on going to x2c-QZVPPall with added diffuse functions. Hf to Hg instead have cc-pwCVTZ-PP and cc-pwCVQZ-PP, with core potentials. The valence is correlated, with any shells just under it, and the rest is frozen. It isn't extrapolated to a complete basis.", "thermal_terms": "An ideal gas at 1 bar, of rigid rotors with PBE0-D3(BJ)'s unscaled harmonic vibrations. The entropy of modes under about 100 cm⁻¹ is damped by Grimme's formula. Only one conformer counts, so entropies and free energies of floppy molecules are rough. All the methods share these terms, and the spin–orbit shift.", "charges_and_bond_orders": "Intrinsic charges and spin populations come from the DFT code's own form of intrinsic atomic orbitals, and bond orders are Wiberg–Mayer indices in similar orbitals.", "spin_orbit_coupling": "Its shift is that of self-consistent two-component PBE0, in a triple-zeta basis with spin–orbit core potentials on heavy atoms. A light degenerate radical has its first-order lowering instead, and a free F, Cl or Br atom has its hydride's shift plus that lowering (an atom's from the DFT code's built-in PBE atom)."}, "check_against_measurements": "This reaction counts as unchecked, as the check had too few cases like it. On 25 measured binding enthalpies of neutral ligands (mostly CO on transition metals, and amines and ethers on group 13), ωB97M-V is off by a mean of 13 kJ/mol (12%), and misses the marks that were set beforehand.", "check_of_the_search": "Of 139 random reactions that were searched again, with 2.5 times the effort and other random starts, 0 of 263 species and 2 of 32 saddles came out over 4 kJ/mol lower. The largest fall in a barrier was 41 kJ/mol (13%). The reaction enthalpies moved by a mean of 0.1 kJ/mol (0.04%). That leaves out 1 whose repeat hadn't ended.", "doubts": ["Some of these results are doubtful; see the notes after them."], "products_less_reactants": {"enthalpy_at_298_K_kJ_per_mol": {"ωB97M-V": 194.2, "PBE0-D3(BJ)": 207.9, "r²SCAN-D4": 213.9, "ωB97M(2)": 221.4, "CCSD(T)": 215.4}, "agreement": "The 5 values agree on its sign. They span 27 kJ/mol, or 14% of ωB97M-V's.", "its_parts_kJ_per_mol": {"ωB97M-V electronic energy": 204.2, "spin–orbit shift": -0.7, "PBE0-D3(BJ) zero-point energy": -11.5, "heating to 298 K": 2.2}, "PBE0-D3(BJ)_entropy_at_298_K_J_per_mol_K": 204, "ωB97M-V_Gibbs_energy_at_1_bar_kJ_per_mol": {"298 K": 133, "500 K": 90, "700 K": 48}, "D3(BJ)_dispersion's_part_of_PBE0's_value_kJ_per_mol": 28.6}, "the_broken_bond_in_PBE0-D3(BJ)": {"ligand": "vtms", "binds": "by 2 of its 2 possible donor atoms", "distances_Å": {"Rh–C": [2.115, 2.151]}, "sum_of_those_bonds'_orders": 1.02, "ligand's_intrinsic_charge_e": -0.19, "ligand's_Bader_charge_e": -0.12, "electronic_energy_to_part_the_unrelaxed_fragments_kJ_per_mol": 274, "their_relaxation_afterwards_kJ_per_mol": {"the rest": -5, "the ligand": -51}}, "ceilings_on_the_rate": {"method": "A rough ceiling, as no path was searched: the equilibrium constant, times the rate at which the two products would rejoin if every collision of hard spheres 5 Å across did so, and at most kT/h. A barrier to rejoining, a change of spin or the need to line up makes the real rate lower, perhaps by powers of ten. It's the forward rate alone, in the high-pressure limit, so a small molecule at a reactor's pressure can be far slower, and a surface far faster. The rates aren't checked against measurements, and an error of 10 kJ/mol changes one 8-fold at 300 °C. The methods share their entropies, whose error can be tenfold too, and isn't in the spread.", "200 °C": {"log10_of_the_rate_per_s": {"ωB97M-V": -1.0, "PBE0-D3(BJ)": -2.5, "r²SCAN-D4": -3.1, "ωB97M(2)": -3.9, "CCSD(T)": -3.3}, "spread_across_methods_in_powers_of_ten": 3.0, "in_ωB97M-V": {"set_by": "the products' parting", "ΔH_kJ_per_mol": 193, "log10_of_the_prefactor_of_exp(−ΔH/RT)_per_s": 20.3}}, "300 °C": {"log10_of_the_rate_per_s": {"ωB97M-V": 2.8, "PBE0-D3(BJ)": 1.5, "r²SCAN-D4": 1.0, "ωB97M(2)": 0.3, "CCSD(T)": 0.9}, "spread_across_methods_in_powers_of_ten": 2.5, "in_ωB97M-V": {"set_by": "the products' parting", "ΔH_kJ_per_mol": 192, "log10_of_the_prefactor_of_exp(−ΔH/RT)_per_s": 20.3}}, "400 °C": {"log10_of_the_rate_per_s": {"ωB97M-V": 5.4, "PBE0-D3(BJ)": 4.4, "r²SCAN-D4": 3.9, "ωB97M(2)": 3.3, "CCSD(T)": 3.8}, "spread_across_methods_in_powers_of_ten": 2.1, "in_ωB97M-V": {"set_by": "the products' parting", "ΔH_kJ_per_mol": 190, "log10_of_the_prefactor_of_exp(−ΔH/RT)_per_s": 20.2}}}, "species": [{"species": "RhCp(vtms)(CO)", "name": "carbonyl(cyclopentadienyl)(vinyltrimethylsilane)rhodium", "formula": "C11H17ORhSi", "spin": "singlet", "spins_tried": ["singlet", "triplet"], "starts_relaxed": {"by the learned potential": 38, "by DFT, until clearly higher": 4}, "in_PBE0-D3(BJ)": {"bonds_to_the_centre": [{"ligand": "Cp", "count": 1, "binds": "by 5 of its 5 possible donor atoms", "distances_Å": {"Rh–C": [2.208, 2.254, 2.26, 2.279, 2.31]}, "sum_of_those_bonds'_orders": 1.01, "ligand's_intrinsic_charge_e": -0.38}, {"ligand": "vtms", "count": 1, "binds": "by 2 of its 2 possible donor atoms", "distances_Å": {"Rh–C": [2.115, 2.151]}, "sum_of_those_bonds'_orders": 1.02, "ligand's_intrinsic_charge_e": -0.19}, {"ligand": "CO", "count": 1, "distances_Å": {"Rh–C": 1.821}, "bond_order": 1.09, "relaxed_force_constant_N_per_m": 347, "ligand's_intrinsic_charge_e": -0.09}], "angles_degrees": {"C–Rh–Cp": [134], "C–Rh–vtms": [89], "Cp–Rh–vtms": [137]}, "centre's_charge_e": {"intrinsic": 0.66, "Bader": 0.49}, "dipole_moment_D": 1.8, "highest_filled_level_eV": -5.88, "orbital_gap_eV": 5.12, "zero_point_energy_kJ_per_mol": 653.3, "entropy_at_298_K_J_per_mol_K": 555, "strongest_harmonic_infrared_bands_[cm⁻¹,km/mol]": [[808, 72], [867, 202], [1269, 79], [2088, 890], [3126, 58]], "atoms_Å": "Rh 0.000 0.000 0.000; C 1.307 -0.811 1.681; C -0.049 -0.632 2.115; C -0.875 -1.538 1.406; C -0.046 -2.205 0.468; C 1.303 -1.785 0.672; H 2.169 -0.289 2.065; H -0.373 0.039 2.896; H -1.937 -1.668 1.530; H -0.370 -2.949 -0.242; H 2.164 -2.142 0.131; C -0.988 -0.034 -1.869; C 0.365 0.314 -2.096; Si 1.647 -0.748 -2.940; C 1.646 -0.258 -4.754; C 1.244 -2.579 -2.848; C 3.345 -0.390 -2.235; H -1.774 0.708 -1.955; H -1.324 -1.050 -2.055; H 0.544 1.373 -2.280; H 0.678 -0.468 -5.215; H 1.847 0.809 -4.874; H 2.410 -0.806 -5.311; H 1.882 -3.121 -3.550; H 0.207 -2.768 -3.137; H 1.404 -3.007 -1.859; H 3.589 0.667 -2.365; H 3.394 -0.607 -1.168; H 4.115 -0.974 -2.743; C -0.224 1.803 0.117; O -0.374 2.937 0.169"}}, {"species": "RhCp(CO)", "name": "carbonyl(cyclopentadienyl)rhodium", "formula": "C6H5ORh", "spin": "singlet", "spins_tried": ["singlet", "triplet"], "electronic_energies_of_other_low_spins_over_this_one_kJ_per_mol": {"triplet": {"ωB97M-V": 8.7, "PBE0-D3(BJ)": 3.5, "r²SCAN-D4": 1.0, "ωB97M(2)": 16.2}}, "starts_relaxed": {"by the learned potential": 82, "by DFT, until clearly higher": 2}, "in_PBE0-D3(BJ)": {"bonds_to_the_centre": [{"ligand": "Cp", "count": 1, "binds": "by 5 of its 5 possible donor atoms", "distances_Å": {"Rh–C": [2.115, 2.259, 2.259, 2.307, 2.308]}, "sum_of_those_bonds'_orders": 1.35, "ligand's_intrinsic_charge_e": -0.33}, {"ligand": "CO", "count": 1, "distances_Å": {"Rh–C": 1.829}, "bond_order": 1.17, "relaxed_force_constant_N_per_m": 320, "ligand's_intrinsic_charge_e": -0.15}], "angles_degrees": {"C–Rh–Cp": [137]}, "centre's_charge_e": {"intrinsic": 0.49, "Bader": 0.39}, "dipole_moment_D": 2.36, "highest_filled_level_eV": -5.4, "orbital_gap_eV": 2.83, "zero_point_energy_kJ_per_mol": 239.7, "entropy_at_298_K_J_per_mol_K": 364, "strongest_harmonic_infrared_bands_[cm⁻¹,km/mol]": [[565, 19], [788, 72], [1030, 21], [1388, 12], [2065, 1076]], "atoms_Å": "Rh 0.000 0.000 0.000; C 1.709 1.435 -0.586; C 0.484 2.105 -0.661; C -0.117 2.011 0.646; C 0.835 1.415 1.550; C 1.925 1.011 0.772; H 2.392 1.267 -1.405; H 0.049 2.567 -1.531; H -1.059 2.452 0.933; H 0.705 1.276 2.610; H 2.794 0.477 1.127; C -1.739 -0.560 0.103; O -2.834 -0.896 0.172"}}, {"species": "SiMe3(vinyl)", "name": "vinyltrimethylsilane", "formula": "C5H12Si", "smiles": "C=C[Si](C)(C)C", "spin": "singlet"}], "notes_on_the_results": {"doubts": ["The DFT code warned of RhCp(CO) in r²SCAN-D4 (changed spin), so that method's value is less sure.", "In ωB97M-V the triplet of RhCp(CO) is only 9 kJ/mol higher, which is too little to be sure of its spin."]}, "run_times": ["search over shapes, conformers and spins, with the learned potential OrbMol-v2, 3 runs (13 to 31 atoms): 61 to 409 s each on 4 vCPUs (AMD EPYC).", "PBE0-D3(BJ) relaxations and vibrations, in the DFT code (31 atoms): 658 s on 16 vCPUs (AMD EPYC).", "single points in four functionals, with PBE0's charges and bond orders, in the DFT code (31 atoms): 263 s on 16 vCPUs (AMD EPYC).", "PBE0-D3(BJ) relaxations and vibrations, in the DFT code, 2 runs (13 to 18 atoms): 46 to 498 s each on 8 vCPUs (AMD EPYC).", "single points in four functionals, with PBE0's charges and bond orders, in the DFT code, 3 runs (13 to 18 atoms): 44 to 234 s each on 8 vCPUs (AMD EPYC).", "PBE0 single points without and with spin–orbit coupling, in the DFT code (31 atoms): 26 s on 16 vCPUs (AMD EPYC).", "CCSD(T) in a triple-zeta basis, and MP2 in a quadruple-zeta one, in the DFT code (31 atoms): 110 s on one H100.", "PBE0 single points without and with spin–orbit coupling, in the DFT code, 2 runs (13 to 18 atoms): 8 to 126 s each on 4 vCPUs (AMD EPYC).", "CCSD(T) in a triple-zeta basis, and MP2 in a quadruple-zeta one, in the DFT code, 2 runs (13 to 18 atoms): 98 to 193 s each on 16 vCPUs (AMD EPYC).", "PBE0-D3(BJ) single points of the two unrelaxed fragments, in the DFT code (13 atoms): 39 s on 8 vCPUs (AMD EPYC)."]}